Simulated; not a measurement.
{"material": "amorphous Si₈₉H₁₁ at 2.263 g/cm³", "nominal_atomic_percent": {"H": 11.0, "Si": 89.0}, "how_its_cells_were_made": "Learned potentials (NEPs) cooled 6 melts of about 109 atoms (starting temperature 2000 to 2200 K) at 4.6 to 300 K/ps, at the stated density. Of several coolings of each, the amorphous one of lowest energy was annealed by the learned potential PET-MAD. The amorphous ones were 4 from NEP89 and 2 from the NEP fitted to PBEsol. VASP, in r²SCAN+rVV10 without spin, then relaxed each glass's atoms at 0 K. Springs hindered gas molecules from forming while it was hot. The density is an input. So fast a quench leaves far more dangling bonds than a real film has, and the composition may really crystallise or unmix.", "cell": "Number 6 of 6. One cell's values scatter about the glass's.", "atoms_in_the_cell": {"H": 12, "Si": 97}, "structure": {"method": "A learned potential's quench, last relaxed in r²SCAN+rVV10 by our DFT code.", "cubic_cell_side_angstrom": 12.616, "positions_angstrom": {"H": [[8.97, 4.86, 8.41], [12.06, 7.23, 9.29], [1.36, 4.37, 8.5], [9.8, 5.7, 11.07], [1.56, 9.95, 9.29], [3.5, 5.75, 8.39], [11.76, 5.22, 7.74], [11.15, 7.44, 11.38], [4.47, 7.99, 9.7], [1.63, 6.7, 9.69], [1.13, 8.27, 5.31], [1.78, 7.61, 7.5]], "Si": [[0.37, 6.56, 3.29], [11.16, 8.36, 8.9], [1.94, 11.24, 4.71], [8.48, 5.63, 3.88], [5.88, 8.49, 2.93], [9.51, 1.27, 9.28], [1.71, 0.96, 5.27], [6.31, 10.27, 10.78], [2.04, 7.83, 2.24], [12.53, 10.93, 1.38], [6.4, 8.22, 6.5], [8.32, 1.46, 6.29], [7.61, 7.15, 0.28], [2.32, 7.93, 6.14], [3.83, 0.94, 6.33], [1.99, 10.78, 10.47], [8.1, 8.83, 11.34], [6.41, 4.51, 9.99], [3.55, 0.33, 1.08], [5.3, 6.74, 12.59], [9.71, 10.34, 12.02], [1.75, 10.15, 2.63], [2.58, 3.52, 0.47], [1.16, 4.63, 4.39], [8.82, 7.89, 9.31], [8.47, 11.17, 3.5], [6.33, 5.93, 6.83], [10.45, 4.47, 1.13], [7.97, 7.52, 2.59], [6.68, 11.65, 12.6], [7.41, 0.84, 8.36], [11.47, 9.09, 6.63], [11.64, 3.74, 4.92], [1.54, 7.88, 12.55], [6.54, 2.88, 1.03], [5.88, 2.47, 8.96], [4.4, 5.31, 10.98], [2.2, 3.21, 8.92], [6.96, 2.46, 4.71], [9.21, 0.21, 2.09], [0.16, 10.94, 6.13], [5.27, 0.93, 4.53], [6.52, 4.79, 4.77], [12.17, 5.9, 1.25], [4.66, 1.39, 10.6], [9.24, 12.12, 5.41], [3.43, 10.03, 6.03], [11.51, 0.07, 2.53], [4.08, 2.87, 7.56], [9.42, 1.94, 11.51], [0.21, 1.12, 11.27], [10.7, 4.73, 6.81], [4.46, 3.65, 1.93], [0.08, 1.91, 1.89], [2.11, 6.19, 11.01], [0.15, 11.45, 11.68], [5.5, 0.98, 0.07], [5.39, 9.55, 4.94], [0.75, 4.68, 12.27], [7.69, 9.44, 7.97], [11.59, 2.84, 12.47], [9.83, 3.83, 3.23], [4.29, 7.1, 2.09], [8.16, 2.24, 2.73], [2.98, 5.78, 5.35], [3.17, 12.5, 9.56], [11.83, 7.8, 0.04], [11.42, 12.37, 4.82], [9.67, 6.49, 5.69], [10.54, 11.86, 8.69], [1.69, 2.53, 3.5], [1.71, 1.39, 0.37], [10.79, 9.45, 1.24], [4.21, 11.61, 7.66], [9.6, 9.05, 3.26], [6.39, 11.31, 8.63], [4.53, 5.32, 3.58], [5.77, 10.54, 1.84], [10.14, 2.51, 7.35], [3.01, 9.53, 12.01], [8.52, 8.52, 5.65], [11.23, 10.33, 10.28], [3.8, 1.69, 2.91], [4.18, 5.14, 7.2], [7.83, 5.81, 8.67], [9.57, 10.48, 6.95], [1.23, 1.15, 9.19], [12.51, 0.03, 7.67], [3.37, 3.25, 10.97], [12.05, 1.66, 5.94], [8.96, 5.38, 12.28], [11.27, 7.8, 4.58], [8.85, 12.45, 12.46], [3.55, 10.71, 1.3], [7.67, 3.57, 11.74], [6.2, 11.46, 3.92], [4.81, 8.51, 11.07]]}}, "density": {"method": "It's an input.", "g_per_cm3": 2.26}, "pressure": {"method": "The static pressure at that density, in r²SCAN+rVV10 by our DFT code.", "known_error": "It was within 1.5 GPa of VASP's in 19 films. It depends on the quench, and isn't a prediction of a deposited film's stress.", "gpa": 3.2}, "thermal_conductivity": {"method": "Calculated by the harmonic theory of Allen and Feldman, in r²SCAN+rVV10 without spin, by our plane-wave PAW DFT code. That relaxed the cell's atoms again at its volume, to 0.003 eV/Å, and found its force constants by perturbation theory, at 500 eV and the k-point (¼, ¼, ¼). They were interpolated to 4×4×4 wavevectors. The long-ranged forces of the Born charges are left out in this cell, where the filled and empty levels at that k-point, which may be a defect's, lie within 0.5 eV, and the levels there are smeared by 0.05 eV. A mode's diffusivity sums its couplings to the others by the heat flux, and we gave that sum's delta function a Gaussian's standard deviation of 1.1 meV, which is four spacings of the lower half of the modes. The modes have Bose–Einstein statistics, and the structure is frozen at every temperature. Anharmonicity, the long free paths of sound waves, any electrons' heat and a film's interfaces are left out.", "known_error": "It failed its check, and can read far too low. For 17 films of silicon nitride, silicon and carbon at room temperature, it gave a median 0.7 of the measured value, and 0.4 to 1.0 for eight in ten. It told them apart no better than one constant does. Hydrogenated silicon came out at a third of the measured value, and a bulk diamond-like carbon at under a tenth. Three carbon films read 0.8 to 1.5 at room temperature, and 0.4 to 0.9 at 100 K.", "cautions": ["Some of these results are doubtful; see the notes after them."], "at_300_k_w_per_m_k": 0.687, "along_x_y_and_z_at_300_k_w_per_m_k": [0.708, 0.744, 0.609], "by_temperature_w_per_m_k": {"100 K": 0.416, "150 K": 0.542, "200 K": 0.616, "250 K": 0.659, "300 K": 0.687, "400 K": 0.718, "500 K": 0.733, "600 K": 0.742}, "notes_on_the_results": {"cautions": ["In this cell, halving or doubling the Gaussian changes the value at 100 K by 12%."]}}, "run_times": ["r²SCAN+rVV10 relaxation, perturbation theory and Allen–Feldman sums in our DFT code (109 atoms): 1,786 s on 16 vCPUs (AMD EPYC)."]}